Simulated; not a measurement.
{"series": "Selective deposition: a molecule's loss from a layer of SiMe₃(NMe₂) [(dimethylamino)trimethylsilane] on bare Ru(0001), by each co-reactant", "what_changes": "the co-reactant", "about": "These values are gathered from the members' own records, and the series may have further members that aren't given here. A pair of members is compared in the methods that have both. The methods disagree on it if two put it in opposite orders, each by more than any stated margin, and it's otherwise too close to tell if one is within that margin. Signs are counted likewise. A percentage is null where the mean size is within the margin. Agreement between methods doesn't show that they're right.", "quantities": [{"quantity": "the energy of the fastest reaction's top, from the reactants, in eV", "methods_and_checks": ["Each member is the first loss from one small, full layer, of a molecule from its better-held half (or of the nearest pairs, for a disulfide). A molecule's going back as it came is left out of the losses by heat. Which sorts were searched depends on what lies near those molecules, such as a proton of the face's, so a difference between members may be their packings' doing. A lower path, or another reaction altogether, may exist. Plane-wave PAW DFT on slabs in the DFT code. Learned potentials proposed the structures, r²SCAN+rVV10 converged them, and any other method is a single point on those. Energies have no zero-point terms. The fastest of the searched reactions is taken for each member, by transition-state theory at 250 °C and 10 Pa, so its sort can change along the series. No rate can exceed the gas's collisions with a site. A star marks what is bound to the surface, and an amorphous face is one small patch, whose sites may not be typical. A product can fall back until its by-product leaves, or until a further step uses it up, which is assumed to take a second. An H atom that splits off an arriving molecule on a metal is assumed not to return. This method's transition states missed our check against measurements: r²SCAN+rVV10 put 18 of 19, mostly of small molecules on silicon and metals, lower against the gas than experiments do, and was off by 0.38 eV on average (76% of their mean size, or 3.7 decades in a rate at 250 °C), and rev-vdW-DF2 by 0.30 eV (59%). A second check judged r²SCAN+rVV10's mean errors by pass marks that we fixed beforehand. Its measurements are mostly of small molecules, and its desorptions mostly of weakly bound ones, near 200 K. The 55 free-energy barriers to desorption from metals were 22% off, mostly too high, which passes, but is no better than guessing one value for all (rev-vdW-DF2 was 30% off, mostly too low, and misses). Without Au and Ag r²SCAN+rVV10's error is 32%, which would miss. The 31 on bare oxides and graphite were 18% off, which passes (rev-vdW-DF2 was 29% off, and misses). The 20 prefactors of desorption were 1.5 decades off, mostly too high, which only just passes, but is no better than guessing one value for all. The 16 free-energy barriers to a first reaction on metals were 26% off, mostly too low, which misses (rev-vdW-DF2 was 26% off, mostly too low, and misses). The 14 free-energy barriers to a layer's decomposition on metals were 51% off, mostly too high, which misses, and is no better than guessing one value for all (rev-vdW-DF2 was 50% off, and misses). The worst was four times too high, in a perfect layer that left its fragments no free site, and 3 more layers gave no value. The 10 chances that a precursor reacts at a collision were 4.2 decades off, too high in 8, which misses, and is no better than guessing one value for all (rev-vdW-DF2 was 4.0 decades off, too high in 8, and misses). About half of those references are our estimates from the dose that saturates a face, whereas the calculation is for its best site. The 12 chances that H₂ or CH₄ reacts at a collision with a metal were 1.6 decades off, too high in 12, which passes (rev-vdW-DF2 was 1.0 decades off, too high in 10, and passes). The 43 full layers' densities were 27% off, which misses. On metals the outcome was right for 42 of 43 molecules that react on heating, and 18 of 27 that leave whole, which misses. Another 5 of its slowest cases hadn't ended. No rate was checked for a precursor of Mo, Ru or Hf, on a native oxide, or for any precursor on a layer. These are calculated steps on ideal slabs, and no forecast of whether or where a film grows, even where the methods agree. A rule that we built on such steps called 22 of 50 published cases of selective deposition rightly (44%), where always saying “no selectivity” gets 25."], "members": [{"member": "H₂ [hydrogen]", "note": "C₅H₁₄NSi* + H₂ → SiMe₃(NMe₂) + H*. In r²SCAN+rVV10 its products lie 0.73 eV above that top, which can matter more to its rate. Its cell is the wider one. The face has rearranged under the bound molecule, in that 2 of its Ru–C and 1 of its Ru–H bonds parted. The binding includes that, and no barrier to it was searched for. The bound molecule has a bond far longer than in the gas (H–H, by 31%), so it's only loosely called whole. The layer is crowded, in that its weakest molecule gains 0.4 eV less than a lone one in r²SCAN+rVV10. Any one molecule's loss can relieve that, so a fast loss may only thin the layer. ", "r²SCAN+rVV10": -0.13, "rev-vdW-DF2": 0.01, "optB88-vdW": 0.06}, {"member": "H₂O [water]", "note": "C₅H₁₄NSi* + H₂O → SiMe₃(NMe₂) + OH*. In r²SCAN+rVV10 its products lie 0.43 eV above that top, which can matter more to its rate. Its cell is the wider one. The layer is crowded, in that its weakest molecule gains 0.4 eV less than a lone one in r²SCAN+rVV10. Any one molecule's loss can relieve that, so a fast loss may only thin the layer.", "r²SCAN+rVV10": 0.43, "rev-vdW-DF2": 0.57, "optB88-vdW": 0.48}, {"member": "NH₃ [ammonia]", "note": "C₅H₁₄NSi* + NH₃ → SiMe₃(NMe₂) + NH₂*. Its cell is the wider one. The layer is crowded, in that its weakest molecule gains 0.4 eV less than a lone one in r²SCAN+rVV10. Any one molecule's loss can relieve that, so a fast loss may only thin the layer. ", "r²SCAN+rVV10": 0.74, "rev-vdW-DF2": 0.84, "optB88-vdW": 0.77}], "agreement": {"margin": 0.03, "all methods": {"on_each_member's_sign": {"agree": 2, "disagree": 1}, "on_each_pair's_order": {"agree": 3, "disagree": 0}}, "rev-vdW-DF2 against r²SCAN+rVV10": {"on_each_member's_sign": {"agree": 2, "disagree": 0, "too_close_to_tell": 1}, "on_each_pair's_order": {"agree": 3, "disagree": 0}, "mean_difference": 0.127, "mean_absolute_difference_as_percent_of_the_mean_size": 29.2, "mean_absolute_difference_in_changes_between_members_as_percent_of_their_mean_size": 4.6}, "optB88-vdW against r²SCAN+rVV10": {"on_each_member's_sign": {"agree": 2, "disagree": 1}, "on_each_pair's_order": {"agree": 3, "disagree": 0}, "mean_difference": 0.09, "mean_absolute_difference_as_percent_of_the_mean_size": 20.8, "mean_absolute_difference_in_changes_between_members_as_percent_of_their_mean_size": 18.4}}}, {"quantity": "the fastest reaction's barrier from the bound molecule, in eV", "methods_and_checks": ["Each member is the first loss from one small, full layer, of a molecule from its better-held half (or of the nearest pairs, for a disulfide). A molecule's going back as it came is left out of the losses by heat. Which sorts were searched depends on what lies near those molecules, such as a proton of the face's, so a difference between members may be their packings' doing. A lower path, or another reaction altogether, may exist. Plane-wave PAW DFT on slabs in the DFT code. Learned potentials proposed the structures, r²SCAN+rVV10 converged them, and any other method is a single point on those. Energies have no zero-point terms. The fastest of the searched reactions is taken for each member, by transition-state theory at 250 °C and 10 Pa, so its sort can change along the series. No rate can exceed the gas's collisions with a site. A star marks what is bound to the surface, and an amorphous face is one small patch, whose sites may not be typical. A product can fall back until its by-product leaves, or until a further step uses it up, which is assumed to take a second. An H atom that splits off an arriving molecule on a metal is assumed not to return. This method's transition states missed our check against measurements: r²SCAN+rVV10 put 18 of 19, mostly of small molecules on silicon and metals, lower against the gas than experiments do, and was off by 0.38 eV on average (76% of their mean size, or 3.7 decades in a rate at 250 °C), and rev-vdW-DF2 by 0.30 eV (59%). A second check judged r²SCAN+rVV10's mean errors by pass marks that we fixed beforehand. Its measurements are mostly of small molecules, and its desorptions mostly of weakly bound ones, near 200 K. The 55 free-energy barriers to desorption from metals were 22% off, mostly too high, which passes, but is no better than guessing one value for all (rev-vdW-DF2 was 30% off, mostly too low, and misses). Without Au and Ag r²SCAN+rVV10's error is 32%, which would miss. The 31 on bare oxides and graphite were 18% off, which passes (rev-vdW-DF2 was 29% off, and misses). The 20 prefactors of desorption were 1.5 decades off, mostly too high, which only just passes, but is no better than guessing one value for all. The 16 free-energy barriers to a first reaction on metals were 26% off, mostly too low, which misses (rev-vdW-DF2 was 26% off, mostly too low, and misses). The 14 free-energy barriers to a layer's decomposition on metals were 51% off, mostly too high, which misses, and is no better than guessing one value for all (rev-vdW-DF2 was 50% off, and misses). The worst was four times too high, in a perfect layer that left its fragments no free site, and 3 more layers gave no value. The 10 chances that a precursor reacts at a collision were 4.2 decades off, too high in 8, which misses, and is no better than guessing one value for all (rev-vdW-DF2 was 4.0 decades off, too high in 8, and misses). About half of those references are our estimates from the dose that saturates a face, whereas the calculation is for its best site. The 12 chances that H₂ or CH₄ reacts at a collision with a metal were 1.6 decades off, too high in 12, which passes (rev-vdW-DF2 was 1.0 decades off, too high in 10, and passes). The 43 full layers' densities were 27% off, which misses. On metals the outcome was right for 42 of 43 molecules that react on heating, and 18 of 27 that leave whole, which misses. Another 5 of its slowest cases hadn't ended. No rate was checked for a precursor of Mo, Ru or Hf, on a native oxide, or for any precursor on a layer. These are calculated steps on ideal slabs, and no forecast of whether or where a film grows, even where the methods agree. A rule that we built on such steps called 22 of 50 published cases of selective deposition rightly (44%), where always saying “no selectivity” gets 25."], "members": [{"member": "H₂ [hydrogen]", "note": "C₅H₁₄NSi* + H₂ → SiMe₃(NMe₂) + H*. In r²SCAN+rVV10 its products lie 0.73 eV above that top, which can matter more to its rate. Its cell is the wider one. The face has rearranged under the bound molecule, in that 2 of its Ru–C and 1 of its Ru–H bonds parted. The binding includes that, and no barrier to it was searched for. The bound molecule has a bond far longer than in the gas (H–H, by 31%), so it's only loosely called whole. The layer is crowded, in that its weakest molecule gains 0.4 eV less than a lone one in r²SCAN+rVV10. Any one molecule's loss can relieve that, so a fast loss may only thin the layer. ", "r²SCAN+rVV10": 0.19, "rev-vdW-DF2": 0.16, "optB88-vdW": 0.21}, {"member": "H₂O [water]", "note": "C₅H₁₄NSi* + H₂O → SiMe₃(NMe₂) + OH*. In r²SCAN+rVV10 its products lie 0.43 eV above that top, which can matter more to its rate. Its cell is the wider one. The layer is crowded, in that its weakest molecule gains 0.4 eV less than a lone one in r²SCAN+rVV10. Any one molecule's loss can relieve that, so a fast loss may only thin the layer.", "r²SCAN+rVV10": 0.99, "rev-vdW-DF2": 0.94, "optB88-vdW": 0.89}, {"member": "NH₃ [ammonia]", "note": "C₅H₁₄NSi* + NH₃ → SiMe₃(NMe₂) + NH₂*. Its cell is the wider one. The layer is crowded, in that its weakest molecule gains 0.4 eV less than a lone one in r²SCAN+rVV10. Any one molecule's loss can relieve that, so a fast loss may only thin the layer. ", "r²SCAN+rVV10": 1.57, "rev-vdW-DF2": 1.51, "optB88-vdW": 1.49}], "agreement": {"margin": 0.03, "all methods": {"on_each_member's_sign": {"agree": 3, "disagree": 0}, "on_each_pair's_order": {"agree": 3, "disagree": 0}}, "rev-vdW-DF2 against r²SCAN+rVV10": {"on_each_member's_sign": {"agree": 3, "disagree": 0}, "on_each_pair's_order": {"agree": 3, "disagree": 0}, "mean_difference": -0.0467, "mean_absolute_difference_as_percent_of_the_mean_size": 5.1, "mean_absolute_difference_in_changes_between_members_as_percent_of_their_mean_size": 2.2}, "optB88-vdW against r²SCAN+rVV10": {"on_each_member's_sign": {"agree": 3, "disagree": 0}, "on_each_pair's_order": {"agree": 3, "disagree": 0}, "mean_difference": -0.0533, "mean_absolute_difference_as_percent_of_the_mean_size": 7.3, "mean_absolute_difference_in_changes_between_members_as_percent_of_their_mean_size": 8.7}}}, {"quantity": "the fastest reaction's effective free-energy barrier G at 250 °C and 10 Pa, in eV, such that its rate for a site is (kT/h) exp(−G/kT)", "methods_and_checks": ["Each member is the first loss from one small, full layer, of a molecule from its better-held half (or of the nearest pairs, for a disulfide). A molecule's going back as it came is left out of the losses by heat. Which sorts were searched depends on what lies near those molecules, such as a proton of the face's, so a difference between members may be their packings' doing. A lower path, or another reaction altogether, may exist. Plane-wave PAW DFT on slabs in the DFT code. Learned potentials proposed the structures, r²SCAN+rVV10 converged them, and any other method is a single point on those. Energies have no zero-point terms. The fastest of the searched reactions is taken for each member, by transition-state theory at 250 °C and 10 Pa, so its sort can change along the series. No rate can exceed the gas's collisions with a site. A star marks what is bound to the surface, and an amorphous face is one small patch, whose sites may not be typical. A product can fall back until its by-product leaves, or until a further step uses it up, which is assumed to take a second. An H atom that splits off an arriving molecule on a metal is assumed not to return. This method's transition states missed our check against measurements: r²SCAN+rVV10 put 18 of 19, mostly of small molecules on silicon and metals, lower against the gas than experiments do, and was off by 0.38 eV on average (76% of their mean size, or 3.7 decades in a rate at 250 °C), and rev-vdW-DF2 by 0.30 eV (59%). A second check judged r²SCAN+rVV10's mean errors by pass marks that we fixed beforehand. Its measurements are mostly of small molecules, and its desorptions mostly of weakly bound ones, near 200 K. The 55 free-energy barriers to desorption from metals were 22% off, mostly too high, which passes, but is no better than guessing one value for all (rev-vdW-DF2 was 30% off, mostly too low, and misses). Without Au and Ag r²SCAN+rVV10's error is 32%, which would miss. The 31 on bare oxides and graphite were 18% off, which passes (rev-vdW-DF2 was 29% off, and misses). The 20 prefactors of desorption were 1.5 decades off, mostly too high, which only just passes, but is no better than guessing one value for all. The 16 free-energy barriers to a first reaction on metals were 26% off, mostly too low, which misses (rev-vdW-DF2 was 26% off, mostly too low, and misses). The 14 free-energy barriers to a layer's decomposition on metals were 51% off, mostly too high, which misses, and is no better than guessing one value for all (rev-vdW-DF2 was 50% off, and misses). The worst was four times too high, in a perfect layer that left its fragments no free site, and 3 more layers gave no value. The 10 chances that a precursor reacts at a collision were 4.2 decades off, too high in 8, which misses, and is no better than guessing one value for all (rev-vdW-DF2 was 4.0 decades off, too high in 8, and misses). About half of those references are our estimates from the dose that saturates a face, whereas the calculation is for its best site. The 12 chances that H₂ or CH₄ reacts at a collision with a metal were 1.6 decades off, too high in 12, which passes (rev-vdW-DF2 was 1.0 decades off, too high in 10, and passes). The 43 full layers' densities were 27% off, which misses. On metals the outcome was right for 42 of 43 molecules that react on heating, and 18 of 27 that leave whole, which misses. Another 5 of its slowest cases hadn't ended. No rate was checked for a precursor of Mo, Ru or Hf, on a native oxide, or for any precursor on a layer. These are calculated steps on ideal slabs, and no forecast of whether or where a film grows, even where the methods agree. A rule that we built on such steps called 22 of 50 published cases of selective deposition rightly (44%), where always saying “no selectivity” gets 25."], "members": [{"member": "H₂ [hydrogen]", "note": "C₅H₁₄NSi* + H₂ → SiMe₃(NMe₂) + H*. In r²SCAN+rVV10 its products lie 0.73 eV above that top, which can matter more to its rate. In r²SCAN+rVV10 that rate is 10^2.4 s⁻¹. Its cell is the wider one. The face has rearranged under the bound molecule, in that 2 of its Ru–C and 1 of its Ru–H bonds parted. The binding includes that, and no barrier to it was searched for. The bound molecule has a bond far longer than in the gas (H–H, by 31%), so it's only loosely called whole. The layer is crowded, in that its weakest molecule gains 0.4 eV less than a lone one in r²SCAN+rVV10. Any one molecule's loss can relieve that, so a fast loss may only thin the layer. ", "r²SCAN+rVV10": 1.1, "rev-vdW-DF2": 1.06, "optB88-vdW": 1.1}, {"member": "H₂O [water]", "note": "C₅H₁₄NSi* + H₂O → SiMe₃(NMe₂) + OH*. In r²SCAN+rVV10 its products lie 0.43 eV above that top, which can matter more to its rate. In r²SCAN+rVV10 that rate is 10^-1.8 s⁻¹. Its cell is the wider one. The layer is crowded, in that its weakest molecule gains 0.4 eV less than a lone one in r²SCAN+rVV10. Any one molecule's loss can relieve that, so a fast loss may only thin the layer.", "r²SCAN+rVV10": 1.54, "rev-vdW-DF2": 1.67, "optB88-vdW": 1.59}, {"member": "NH₃ [ammonia]", "note": "C₅H₁₄NSi* + NH₃ → SiMe₃(NMe₂) + NH₂*. In r²SCAN+rVV10 that rate is 10^-4.8 s⁻¹. Its cell is the wider one. The layer is crowded, in that its weakest molecule gains 0.4 eV less than a lone one in r²SCAN+rVV10. Any one molecule's loss can relieve that, so a fast loss may only thin the layer. ", "r²SCAN+rVV10": 1.85, "rev-vdW-DF2": 1.95, "optB88-vdW": 1.88}], "agreement": {"margin": 0.05, "all methods": {"on_each_member's_sign": {"agree": 3, "disagree": 0}, "on_each_pair's_order": {"agree": 3, "disagree": 0}}, "rev-vdW-DF2 against r²SCAN+rVV10": {"on_each_member's_sign": {"agree": 3, "disagree": 0}, "on_each_pair's_order": {"agree": 3, "disagree": 0}, "mean_difference": 0.0633, "mean_absolute_difference_as_percent_of_the_mean_size": 6.0, "mean_absolute_difference_in_changes_between_members_as_percent_of_their_mean_size": 22.7}, "optB88-vdW against r²SCAN+rVV10": {"on_each_member's_sign": {"agree": 3, "disagree": 0}, "on_each_pair's_order": {"agree": 3, "disagree": 0}, "mean_difference": 0.0267, "mean_absolute_difference_as_percent_of_the_mean_size": 1.8, "mean_absolute_difference_in_changes_between_members_as_percent_of_their_mean_size": 6.7}}}]}